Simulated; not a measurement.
{"formula": "Ti3PdC", "space_group": "C2/m", "property": "magnetic ground state among collinear orders", "method": {"name": "r²SCAN", "program": "dft", "known_error": "On metals with no moment on V to Ni or in an f shell in our tests, it told rightly whether a magnet has a net moment or is an antiferromagnet in 4 of 7, gave moments to 7 of 18 that have no magnetic order, and made weak magnets' moments several times too large. Its competing phases and elements may have used any of our builds. Put on one zero, their energies agreed within 0.13 meV per atom in nine of ten, but about one magnetic run in fifty ended in another state."}, "notes": ["The moments are spins alone, and a site's is that within a sphere whose radius is about 0.4 of its atom's shortest bond.", "A label such as Ti2 counts that element's sites, in the structure's order."], "caution": "Some of these results are doubtful; see the notes after them.", "values": {"magnetic_order": "ferromagnetic", "kind_of_order_is_decided_in_this_method": false, "net_moment_μB_per_formula_unit": 0.12, "magnetisation_T": 0.021, "site_moments_μB": {"Ti2": 0.08}, "spin_polarisation_at_fermi_level_percent": -3, "list_of_orders": [{"order": "parallel spins", "energy_meV_per_magnetic_atom": 0}, {"order": "no moments", "energy_meV_per_magnetic_atom": 0.7}]}, "structure": {"cell": {"a": 9.767, "b": 4.248, "c": 7.451, "beta": 114.28}, "sites": [["Ti", "4i", 0.1096, 0, 0.1967], ["Ti", "4i", 0.1402, 0, 0.6585], ["Ti", "4i", 0.3615, 0, 0.0716], ["Pd", "4i", 0.3724, 0, 0.5544], ["C", "4i", 0.1216, 0, 0.9245]], "relaxed_in": "r²SCAN", "starting_structure": "a calculated one from the Alexandria database"}, "ground_state": {"method": "r²SCAN", "program": "dft", "energy_above_hull_meV_per_atom": 58}, "notes_on_the_results": {"notes": ["By their coarse meshes of k-points, the list's energies can be several meV off.", "The polarisation is averaged over about 0.1 eV, and is negative since it favours the minority spin.", "The magnetic order is undecided, since the lowest states are too close to rank with confidence. The values are for one of them. DFT often gives a metal weak moments that the real one lacks, so this one's may not be real.", "No state is clearly lower than this one, of those found from seven collinear starts. The list's distances and energies, per magnetic atom, are from rougher runs with fewer k-points, on the structure relaxed from parallel spins. With the full k-points, and relaxed only where that promised a gain, the best other state lies 0.8 meV per magnetic atom higher. One rougher run, whose opposed spins are slight within the atomic spheres, ended 0.6 meV per magnetic atom below parallel spins, and isn't counted among the other states. The atoms that count as magnetic here are 1/3 of the Ti."]}}